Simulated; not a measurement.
{"material": "amorphous Si₆₅H₂₂N₇C₆ at 2.010 g/cm³", "nominal_atomic_percent": {"C": 6.0, "H": 22.0, "N": 7.0, "Si": 65.0}, "how_its_cells_were_made": "Learned potentials (NEPs) cooled 6 melts of about 117 atoms (starting temperature 2300 to 2600 K) at 5 to 20 K/ps, at the stated density. Of several coolings of each, the amorphous one of lowest energy was annealed by the learned potential PET-MAD. The amorphous ones were 5 from NEP89 and 1 from the NEP fitted to PBEsol. VASP, in r²SCAN+rVV10 without spin, then relaxed each glass's atoms at 0 K. Springs hindered gas molecules from forming while it was hot. The density is an input. So fast a quench leaves far more dangling bonds than a real film has, and the composition may really crystallise or unmix.", "caution": "Some of these results are doubtful; see the notes after them.", "remarks": ["Some of these results are doubtful; see the notes after them."], "cell": "Number 2 of 6. One cell's values scatter about the glass's.", "atoms_in_the_cell": {"C": 7, "H": 26, "N": 8, "Si": 77}, "structure": {"method": "A learned potential's quench, last relaxed in r²SCAN+rVV10 by our DFT code.", "cubic_cell_side_angstrom": 12.536, "positions_angstrom": {"C": [[12.24, 7.22, 9.09], [0.57, 5.1, 3.09], [0.41, 2.44, 9.24], [10.77, 6.5, 11.68], [11.4, 4.49, 6.26], [1.84, 5.08, 0.87], [1.01, 5.9, 1.87]], "H": [[1.35, 5.01, 3.84], [12.2, 10.28, 8.04], [10.98, 4.05, 7.17], [11.23, 7.08, 8.72], [0.28, 4.09, 2.8], [10.49, 3.36, 11.14], [12.35, 1.98, 8.44], [11.08, 3.91, 5.39], [11.07, 5.52, 6.17], [0.36, 7.18, 8.22], [10.93, 3.88, 2.03], [12.3, 3.16, 9.75], [10.32, 5.97, 12.53], [1.51, 5.14, 9.78], [12.49, 4.46, 6.33], [1.27, 4.18, 0.59], [11.85, 6.54, 11.85], [9.46, 4.84, 9.24], [1.98, 5.65, 12.48], [1.23, 2.99, 8.78], [12.24, 5.56, 3.58], [0.1, 6.23, 1.34], [6.5, 10.01, 5.23], [10.58, 5.92, 10.78], [12.49, 6.4, 9.75], [0.59, 2.43, 4.4]], "N": [[6.99, 2.86, 3.79], [2.97, 8.96, 8.65], [1.29, 8.83, 10.98], [4.02, 8.58, 11.34], [0.32, 10.12, 8.8], [10.91, 9.37, 10.67], [2.37, 8.45, 1.04], [4.97, 9.78, 1.02]], "Si": [[9.91, 9.02, 1.27], [3.71, 7.25, 3.92], [4.99, 0.08, 5.06], [3.55, 9.22, 5.21], [8.1, 1.34, 11.34], [12.38, 8.61, 3.3], [9.58, 12.3, 6.27], [1.96, 10.37, 8.28], [8.78, 10.95, 4.51], [5.4, 10.43, 4.3], [7.21, 7.3, 5.45], [10.01, 8.22, 11.66], [12.02, 9.97, 1.41], [6.15, 12.42, 7.08], [1.3, 0.74, 1.82], [7.84, 2.07, 9.05], [7.38, 3.18, 5.45], [2.75, 8.19, 10.22], [3.58, 4.5, 1.39], [7.98, 1.31, 6.81], [8.07, 5.96, 2.25], [5.63, 1.23, 8.99], [3.5, 5.98, 7.35], [6.08, 7.24, 3.15], [5.33, 4.51, 6.63], [8.13, 12.2, 2.63], [12.41, 8.89, 9.92], [6.56, 7.21, 9.36], [1.81, 7.53, 2.44], [10.09, 7.49, 3.02], [4.25, 2.89, 12.32], [3.24, 1.19, 7.63], [1.82, 1.77, 3.88], [4.75, 12.28, 10.67], [3.97, 8.3, 7.33], [4.02, 8.4, 0.52], [11.52, 0.22, 11.39], [2.82, 5.83, 9.64], [2.7, 12.29, 9.43], [4.69, 11.49, 0.56], [10.67, 8.92, 6.62], [8.12, 10.46, 1.13], [11.81, 12.27, 1.17], [2.68, 0.29, 5.51], [5.1, 6.35, 1.15], [6.51, 5.14, 10.39], [8.13, 11.45, 11.46], [8.09, 4.39, 8.85], [2.42, 11.71, 0.51], [6.39, 10.78, 10.05], [10.98, 11.99, 4.47], [6.21, 9.5, 2.23], [3.55, 3.36, 3.51], [5.46, 1.92, 3.63], [9.56, 10.66, 7.92], [6.05, 0.52, 1.81], [4.35, 4.17, 10.33], [9.12, 8.62, 4.88], [7.61, 5.2, 6.58], [1.35, 9.51, 0.07], [5.64, 8.76, 10.71], [7.14, 6.0, 12.53], [12.18, 10.07, 5.16], [10.19, 2.14, 11.96], [1.82, 10.66, 5.91], [6.52, 2.32, 0.39], [3.64, 5.16, 5.11], [7.7, 3.55, 2.25], [9.93, 2.81, 1.71], [10.24, 0.68, 2.6], [6.31, 8.33, 7.36], [10.21, 10.97, 10.3], [0.99, 1.09, 10.43], [4.36, 3.08, 8.25], [2.3, 1.43, 12.34], [7.19, 10.46, 7.9], [7.72, 7.89, 11.3]]}}, "density": {"method": "It's an input.", "g_per_cm3": 2.01}, "pressure": {"method": "The static pressure at that density, in r²SCAN+rVV10 by our DFT code.", "known_error": "It was within 1.5 GPa of VASP's in 19 films. It depends on the quench, and isn't a prediction of a deposited film's stress.", "gpa": -1.2}, "thermal_conductivity": {"method": "Calculated by the harmonic theory of Allen and Feldman, in r²SCAN+rVV10 without spin, by our plane-wave PAW DFT code. That relaxed the cell's atoms again at its volume, to 0.003 eV/Å, and found its force constants by perturbation theory, at 500 eV and the k-point (¼, ¼, ¼). They were interpolated to 4×4×4 wavevectors. The long-ranged forces of the Born charges are left out in this cell, where the filled and empty levels at that k-point, which may be a defect's, lie within 0.5 eV, and the levels there are smeared by 0.05 eV. A mode's diffusivity sums its couplings to the others by the heat flux, and we gave that sum's delta function a Gaussian's standard deviation of 1.1 meV, which is four spacings of the lower half of the modes. The modes have Bose–Einstein statistics, and the structure is frozen at every temperature. Anharmonicity, the long free paths of sound waves, any electrons' heat and a film's interfaces are left out.", "known_error": "It failed its check, and can read far too low. For 17 films of silicon nitride, silicon and carbon at room temperature, it gave a median 0.7 of the measured value, and 0.4 to 1.0 for eight in ten. It told them apart no better than one constant does. Hydrogenated silicon came out at a third of the measured value, and a bulk diamond-like carbon at under a tenth. Three carbon films read 0.8 to 1.5 at room temperature, and 0.4 to 0.9 at 100 K.", "cautions": ["Some of these results are doubtful; see the notes after them."], "at_300_k_w_per_m_k": 0.551, "along_x_y_and_z_at_300_k_w_per_m_k": [0.545, 0.496, 0.611], "by_temperature_w_per_m_k": {"100 K": 0.333, "150 K": 0.435, "200 K": 0.494, "250 K": 0.529, "300 K": 0.551, "400 K": 0.575, "500 K": 0.588, "600 K": 0.595}, "notes_on_the_results": {"cautions": ["In this cell, halving or doubling the Gaussian changes the value at 100 K by 12%."]}}, "notes_on_the_results": {"caution": ["Some or all of this glass's cells have partly unmixed, into domains about as wide as a cell. So the values can depend on the cell's size, and needn't be a uniform glass's."], "remarks": ["The cells together hold free molecules, which a real film might lose: 9 CH4."]}, "run_times": ["r²SCAN+rVV10 relaxation, perturbation theory and Allen–Feldman sums in our DFT code (118 atoms): 1,954 s on 16 vCPUs (AMD EPYC)."]}